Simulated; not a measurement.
{"formula": "Zn3Ga2(SeO3)6", "space_group": "P2_1/c", "property": "relaxed structure and formation energy", "method": {"name": "r²SCAN", "program": "dft", "known_error": "On oxides and halides in our tests, it missed measured formation enthalpies by 0.07 eV per atom and volumes by 1% on average. Its competing phases and elements may have used any of our builds. Put on one zero, their energies agreed within 0.13 meV per atom in nine of ten, but about one magnetic run in fifty ended in another state."}, "notes": ["A learned potential took the relaxation's first steps, and DFT finished it. No distortion of lower symmetry was looked for, except any that an order of spins or orbitals brings, so the crystal may be unstable against one.", "The hull is built from a list of measured and predicted phases of these elements, in the same method. Most of those were relaxed by a learned potential and then loosely by DFT, which in a few left the potential's cell as it was.", "A label such as Zn1 counts that element's sites, in the structure's order.", "The formation energy is relative to hcp Zn, α-Ga, trigonal Se and O₂ molecules.", "Our list of phases has no other structure of this formula, so none was compared.", "The gap in r²SCAN is typically 20 to 30% too narrow, by our tests."], "values": {"formation_energy_eV_per_atom": -1.222, "energy_above_hull_meV_per_atom": 0, "cohesive_energy_eV_per_atom": 3.86, "band_gap_eV": 4.56, "gap_is_direct": false, "least_direct_gap_eV": 4.6, "density_g_per_cm3": 4.67, "volume_Å3_per_atom": 13.46, "magnetic_order": "none", "dimensions_of_bonding": 3, "is_polar": false, "nearest_neighbours_Å": {"Se–O": 1.69, "Ga–O": 1.91, "Zn–O": 1.99}, "neighbours": {"Zn1": "6 O (2 at 2.02, 2 at 2.06 and 2 at 2.24 Å) [ZnO₆ octahedron, uneven bonds, angles 75 to 105°]", "Zn2": "5 O at 1.99 to 2.17 Å", "Ga": "6 O at 1.91 to 2.11 Å [GaO₆ octahedron, uneven bonds, angles 76 to 102°]", "Se1, Se2 and Se3": "3 O at 1.69 to 1.74 Å [SeO₃ trigonal pyramid]", "O1, O2 and O3": "1 Se at 1.71 to 1.72 Å and 2 Zn at 2.02 to 2.24 Å", "O4 and O6": "1 Se at 1.73 to 1.74 Å, 1 Zn at 1.99 to 2.03 Å and 1 Ga at 2.05 to 2.11 Å", "O5, O7, O8 and O9": "1 Se at 1.69 to 1.72 Å and 1 Ga at 1.91 to 1.98 Å (Se–O–Ga 120 to 135°)"}, "shortest_distances_of_other_pairs_Å": {"Zn–Ga": 3.16, "Zn–Zn": 3.27}, "lowest_mixture_of_other_formulas": [{"formula": "ZnSeO3", "space_group": "Pbca", "share_of_atoms": 0.517, "formation_energy_eV_per_atom": -1.193, "structure_is_from": "the Materials Project"}, {"formula": "Ga2(SeO3)3", "space_group": "P6_3/m", "share_of_atoms": 0.483, "formation_energy_eV_per_atom": -1.233, "structure_is_by_analogy": true}], "energy_above_that_mixture_meV_per_atom": -10}, "structure": {"cell": {"a": 12.329, "b": 8.303, "c": 7.668, "beta": 96.14}, "sites": [["Zn", "2a", 0, 0, 0], ["Zn", "4e", 0.1248, 0.1004, 0.3822], ["Ga", "4e", 0.3293, 0.5054, 0.1401], ["Se", "4e", 0.1057, 0.6805, 0.1839], ["Se", "4e", 0.2827, 0.0974, 0.0531], ["Se", "4e", 0.4549, 0.6969, 0.8647], ["O", "4e", 0.0017, 0.7404, 0.5423], ["O", "4e", 0.0242, 0.5262, 0.2392], ["O", "4e", 0.1668, 0.0399, 0.1401], ["O", "4e", 0.1805, 0.5886, 0.034], ["O", "4e", 0.2501, 0.0227, 0.8492], ["O", "4e", 0.2544, 0.1998, 0.517], ["O", "4e", 0.3661, 0.7306, 0.1974], ["O", "4e", 0.3846, 0.5288, 0.9151], ["O", "4e", 0.4517, 0.1079, 0.7563]], "relaxed_in": "r²SCAN", "before_relaxation": {"source": "a guess, made by putting other elements into another crystal's structure, and relaxing or resizing it with learned potentials", "space_group": "P2_1/c", "cell": {"a": 12.394, "b": 8.317, "c": 7.691, "beta": 96.08}, "sites": [["Zn", "2a", 0, 0, 0], ["Zn", "4e", 0.1243, 0.1004, 0.3828], ["Ga", "4e", 0.33, 0.5056, 0.1411], ["Se", "4e", 0.1054, 0.6793, 0.1835], ["Se", "4e", 0.2813, 0.0976, 0.0514], ["Se", "4e", 0.4551, 0.6965, 0.8669], ["O", "4e", 0.0016, 0.7408, 0.5428], ["O", "4e", 0.024, 0.5257, 0.2391], ["O", "4e", 0.1655, 0.0423, 0.1392], ["O", "4e", 0.18, 0.5882, 0.0334], ["O", "4e", 0.2483, 0.0248, 0.8473], ["O", "4e", 0.2548, 0.1995, 0.5154], ["O", "4e", 0.3661, 0.7295, 0.2014], ["O", "4e", 0.3843, 0.5288, 0.9158], ["O", "4e", 0.4526, 0.1071, 0.7561]]}}, "notes_on_the_results": {"notes": ["Through its 6 O, Zn1 shares edges with 2 Zn, and corners with 2 Zn (Zn–O–Zn 130°) and 6 Se. Through its 5 O, Zn2 shares edges with 1 Zn, 1 Ga and 1 Se, and corners with 1 Zn (Zn–O–Zn 130°) and 3 Se. Through its 6 O, Ga shares an edge with 1 Zn, and corners with 6 Se. Through its 3 O, Se1 shares an edge with 1 Zn, and corners with 3 Zn and 1 Ga. Through its 3 O, Se2 shares corners with 3 Zn and 2 Ga. Through its 3 O, Se3 shares corners with 3 Ga.", "The relaxed crystal is itself among the listed phases, one built by analogy with a form of Cu₃Ga₂Se₆O₁₈.", "No moments survive from a start with parallel spins.", "The band gap is indirect, from Γ to a point near k = (0.28, 0.04, 0.28). At their nearest, the two edges' k-points lie 0.28 Å⁻¹ apart. The least direct gap lies at a point near k = (0.03, 0.13, −0.1). Here k is in the reciprocal axes of the conventional cell."]}, "run_times": {"relaxation_and_ground_state": ["The learned potential PET-MAD, first guess at the structure, which DFT may not use (58 atoms): 23 s on 4 vCPUs (AMD EPYC).", "r²SCAN single point, 2 runs (58 atoms): 19 s (12 k-points, spin-polarised) and 26 s (60 k-points) on 16 vCPUs (AMD EPYC).", "r²SCAN relaxation (58 atoms, 12 k-points, 6 steps): 19 s on 16 vCPUs (AMD EPYC).", "r²SCAN single point with band energies, 3 runs (58 atoms, 12 k-points): from 21 s (bands at 32 k-points) to 40 s (bands at 56 k-points) on 16 vCPUs (AMD EPYC), summing to 82 s.", "Together these used 40 vCPU-minutes."]}}